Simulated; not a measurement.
{"formula": "Zr6FeCu", "space_group": "I4/mmm", "property": "plasma frequency and Fermi velocity", "method": {"name": "r²SCAN", "program": "The DFT code and BoltzTraP2 26.3.1", "known_error": "In our tests on 28 metals, its plasma frequencies missed the measured ones by 13% in the median and were mostly too high, most of all in the magnets Fe and FeSn, at 1.7 and 2.6 times the measured."}, "notes": ["BoltzTraP2 interpolated the bands from 2020 irreducible k-points. The sums over the Fermi surface are at 300 K, without spin–orbit coupling. The plasma frequency is Drude's, unscreened. All electrons are taken to have one mean free path λ, which isn't calculated. Correlations that make electrons heavier are left out.", "These are the figures of the magnetic order that is given, and can change much with that order.", "The remaining notes are on the crystal's structure and ground state.", "r²SCAN puts the magnetic metals Cr, Fe and Co too low in energy beside many of their compounds, so one that has been made can seem unstable, most of all where that element is among its competing phases.", "r²SCAN can give a metal moments that are too large, or that the real one lacks, and can choose the wrong order."], "structure": {"cell": {"a": 4.577, "c": 15.212}, "sites": [["Zr", "4e", 0, 0, 0.2483], ["Zr", "8g", 0, 0.5, 0.1069], ["Fe", "2a", 0, 0, 0], ["Cu", "2b", 0, 0, 0.5]], "relaxed_in": "r²SCAN", "starting_structure": "a calculated one from the Alexandria database"}, "values": {"plasma_frequency_eV": 3.31, "rms_fermi_velocity_1e5_m_per_s": 3.47, "resistivity_times_mean_free_path_1e-16_ohm_m2": 16.6, "lowest_plasma_frequency_eV": 2.56, "highest_plasma_frequency_eV": 3.63, "resistivity_times_mean_free_path_along_best_axis_1e-16_ohm_m2": 13.9, "resistivity_times_mean_free_path_along_worst_axis_1e-16_ohm_m2": 26.9}, "ground_state": {"method": "r²SCAN", "program": "dft", "energy_above_hull_meV_per_atom": 61, "magnetic_order": "antiferromagnetic"}, "notes_on_the_results": {"notes": ["The plasma frequency is 3.63 eV in the ab plane and 2.56 along c, with a root mean square of 3.31. On their own k-mesh, these sums have 0.69 states per eV and atom at the Fermi level.", "The resistivity times λ is 13.9 × 10⁻¹⁶ Ω m² in the ab plane and 26.9 along c, with a harmonic mean of 16.6."]}, "run_times": {"this_property": ["r²SCAN single point with band energies, 14 runs (16 atoms, 288 k-points, spin-polarised): from 42 s (bands at 50 k-points) to 2.1 min (bands at 320 k-points) on 16 vCPUs (AMD EPYC), summing to 20 min.", "BoltzTraP2, band interpolation and Boltzmann transport, 5 runs (16 atoms, 30 bands): from 7 s (50 irreducible k-points) to 45 s (2,020 irreducible k-points) on 4 vCPUs (AMD EPYC), summing to 84 s.", "Together these used 5.4 vCPU-hours."]}}